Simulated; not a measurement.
{"formula": "Sr2MnO3Br", "space_group": "P4/nmm", "property": "optical response and colour of a metal", "method": {"name": "r²SCAN+U+rVV10 (U = 1.7 eV on Mn)", "program": "dft", "known_error": "In our tests on 21 metals, its reflectance near 633 nm missed the measured one by 4 percentage points in the median, but by 19 to 28 in copper, TiN and AuAl₂, and in an earlier test by 38 in VN."}, "notes": ["The spectrum is that of independent particles, without local fields or spin–orbit coupling. The free electrons' damping isn't calculated, but taken as 0.1 eV. The transitions between bands are smeared by 0.1 eV, and their lifetimes, which would smooth peaks and dips, are left out.", "A reflectance is a flat surface's at normal incidence, and the colour is that of its mirror reflection in daylight. They and ε are means over polarisations. The film is free-standing and has that mean ε, and the sunlight is AM1.5G. The sphere is far smaller than the wavelength, and a value for a range is a mean over photon energy.", "These are the figures of the magnetic order that is given, and can change much with that order. The plasma energy and colour can be far off if the moments are false. Local fields would change ε most for light polarised perpendicular to its layers.", "The remaining notes are on the crystal's structure and ground state.", "r²SCAN+U+rVV10 can choose the wrong magnetic order, or give one to a crystal that really has none."], "caution": "Some of these results are doubtful; see the notes after them.", "values": {"unscreened_plasma_energy_of_free_electrons_eV": null, "polarisation_of_plasmon_and_onset": "none, as they are those of the mean ε", "lowest_plasmon_eV": null, "interband_onset_eV": null, "reflectance_percent": {"450 nm": 10, "550 nm": 10, "633 nm": 11, "650 nm": 11}, "permittivity_at_633_nm": {"ε1": 3.8, "ε2": 0.83}, "interband_ε2": {"0.5 eV": 3.6, "0.75 eV": 2.0, "1 eV": 2.0, "1.25 eV": 2.2, "1.5 eV": 1.0, "2 eV": 0.91, "3 eV": 0.33, "5 eV": 2.1}, "colour_CIELAB": {"L*": 39, "a*": 1, "b*": 3, "C*": 3}, "sunlight_absorbed_by_an_opaque_piece_percent": 88, "daylight_through_a_10_nm_film_percent": 88, "width_of_hyperbolic_range_eV": 0.0, "absorption_of_a_small_sphere_in_water_um2_per_um3": {"400 to 700 nm": 3.6, "700 to 1350 nm": 5.0}, "mean_interband_ε2_from_800_to_2500_nm": 2.0}, "structure": {"origin_choice": 2, "cell": {"a": 3.874, "c": 15.504}, "sites": [["Sr", "2c", 0.25, 0.25, 0.0864], ["Sr", "2c", 0.25, 0.25, 0.3214], ["Mn", "2c", 0.25, 0.25, 0.8017], ["O", "2c", 0.25, 0.25, 0.9299], ["O", "4f", 0.75, 0.25, 0.2162], ["Br", "2c", 0.25, 0.25, 0.5856]], "relaxed_in": "r²SCAN+U+rVV10 (U = 1.7 eV on Mn)", "starting_structure": "a calculated one, made by putting other elements into a structure from the Materials Project or the Crystallography Open Database and relaxing it with the learned potential PET-OMat"}, "ground_state": {"method": "r²SCAN+U+rVV10", "program": "dft", "energy_above_hull_meV_per_atom": 10, "magnetic_order": "ferromagnetic", "kind_of_order_is_decided_in_this_method": false}, "notes_on_the_results": {"notes": ["In this method it is a semimetal, whose few free carriers depend on how the Fermi level is smeared. Their plasma energy comes out about 1.1 eV (1.3 across c and 0.2 along c), which is too rough to count as a value, and the plasmon gets none either.", "Up to 8 eV, the mean ε₂ of the transitions between bands has local peaks of 1.2 at 2.1 eV and 4.4 at 7.6 eV. It is already over 1 at 0.3 eV, the lowest energy that is looked at, so no onset is given. But it falls under 1 higher up. Counting only energies below 5 eV, it stays there longest from 2.23 eV, and that stretch ends at 4.18 eV.", "Between 0.5 and 5 eV, a small sphere of it in water absorbs with its most prominent peak at 0.54 eV, where its cross-section for each volume is 7.6 μm² per μm³ and ε is −1.5 + 4.9i for the polarisation that absorbs most. By 5 eV that cross-section has risen further, to 14. The sphere's plasmon needs ε₁ near −3.5 and a small ε₂.", "From 0.3 eV, the lowest energy that is looked at, to 0.62 eV, ε₁ is negative for one polarisation and positive for another. But to count as hyperbolic it has to be larger in size than ε₂ in both, and no such range is 0.05 eV wide. Within that stretch it comes nearest at 0.30 eV, where ε is −11 + 13i across c and 5.8 + 6.7i along c.", "The remaining notes are on the crystal's structure and ground state.", "The magnetic order is undecided, since the lowest states are too close to rank with confidence.", "The Mn ions lie on a symmetry axis and, by a rough count from the net moment, may have their d level partly filled, and no run started from a Jahn–Teller distortion that alternates from ion to ion. So r²SCAN+U+rVV10 could have missed a gap that needs such a distortion, or an order of the orbitals or charges.", "The crystal comes out as a metal with its U, which suits insulators: a U favours moments, and an order of charges or orbitals that would open a gap can be missed."]}, "run_times": {"this_property": ["r²SCAN+U+rVV10 single point with independent-particle optics (14 atoms, 392 k-points, 166 bands, k·p interpolation between the k-points, spin-polarised): 79 s on 16 vCPUs (Intel Xeon)."]}}